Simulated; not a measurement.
{"formula": "Sr2SnTe2S2", "space_group": "P2_1/m", "property": "band gap under pressure", "method": {"name": "r²SCAN+rVV10, from cells of slightly less and more volume with the shape and atoms relaxed, at 0 K", "program": "dft", "known_error": "In our tests of r²SCAN on nine mostly stiff crystals without moments, the gap's dE/d ln V was on average 1.0 eV from the measured one and its dE/dP 7 meV per GPa, though a soft crystal's error per GPa can be many times that."}, "notes": ["The slopes leave out spin–orbit coupling, which can change them.", "The remaining notes are on the crystal's structure and ground state.", "Without spin–orbit coupling, a narrow gap in r²SCAN+rVV10 of a compound of Sb, Te, Hg or Tl can be too wide as well as too narrow."], "caution": "Some of these results are doubtful; see the notes after them.", "structure": {"cell": {"a": 7.359, "b": 6.994, "c": 8.563, "beta": 106.45}, "sites": [["Sr", "2e", 0.2117, 0.25, 0.0574], ["Sr", "2e", 0.1758, 0.25, 0.5411], ["Sn", "2e", 0.7519, 0.25, 0.1825], ["Te", "2e", 0.5975, 0.25, 0.4313], ["Te", "2e", 0.5726, 0.25, 0.8619], ["S", "4f", 0.012, 0.4976, 0.7614]], "relaxed_in": "r²SCAN+rVV10", "starting_structure": "a guess, made by putting other elements into a known structure and scaling its cell"}, "values": {"gap_slope_with_pressure_meV_per_GPa": -97.1, "gap_slope_with_log_volume_eV": 3.33, "least_direct_gap_slope_with_log_volume_eV": 2.18, "hydrostatic_bulk_modulus_GPa": 34.2}, "ground_state": {"method": "r²SCAN+rVV10", "program": "dft", "energy_above_hull_meV_per_atom": 85, "band_gap_eV": 0.56, "band_gap_with_spin_orbit_eV": 0.5, "magnetic_order": "none"}, "notes_on_the_results": {"notes": ["With 2% less and more volume (steps of 0.02 in ln V), and the shape and atoms relaxed, the pressure changes by +0.72 and −0.65 GPa, which is a bulk modulus of 34.2 GPa. Each 1% of volume changes a by 0.36%, b by 0.38% and c by 0.26%, and the angles too.", "The r²SCAN+rVV10 gap changes by −67 meV when squeezed and by +66 meV when stretched, so dE/d ln V is 3.33 eV and dE/dP is −97.1 meV per GPa.", "The least direct gap changes by −44 meV when squeezed and by +43 meV when stretched, so its dE/d ln V is 2.18 eV and its dE/dP is −63.8 meV per GPa.", "Its elastic constants didn't settle whether the structure is mechanically stable, and these results are for it with its symmetry kept.", "The remaining notes are on the crystal's structure and ground state.", "The crystal's relaxation moved far from the starting structure."]}, "run_times": {"this_property": ["r²SCAN+rVV10 relaxation in a fixed cell, 9 runs (14 atoms, 96 k-points): from 13 s (5 steps) to 32 s (3 steps) on 16 vCPUs, summing to 3.5 min.", "r²SCAN+rVV10 single point with band energies, 3 runs (14 atoms, 60 k-points): from 14 s to 19 s (both of those: bands at 38 k-points) on 16 vCPUs (Intel Xeon), summing to 47 s.", "Together these used 68 vCPU-minutes."]}}